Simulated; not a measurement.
{"formula": "Y2InSbO7", "space_group": "Imma", "property": "shifts of the vibrations at Γ with pressure", "method": {"name": "harmonic modes at Γ, from force constants by perturbation theory in r²SCAN, in cells with 2% less and more volume, with the shape and atoms relaxed", "program": "The DFT code, with our own scripts for the modes and their slopes", "known_error": "In our tests on 14 insulators without moments, half of 62 measured slopes, all under 10 cm⁻¹ per GPa, were met within 0.4, and nine in ten within 1.1."}, "notes": ["A Grüneisen parameter is −d ln ν/d ln V, and a slope is that times the frequency over the bulk modulus, both at zero pressure and 0 K.", "Under 50 cm⁻¹ neither a Grüneisen parameter nor a slope counts as a value, since a small error in the forces can change them much.", "In our tests, two codes' Grüneisen parameters differed by up to 0.15 for lines above 170 cm⁻¹, and mostly by up to 0.4 for those from 90 to 150, and none under 90 was compared. For a line near 90 cm⁻¹ that pressure softens fast, they were −5.9 and −4.4.", "Polar modes are taken at their transverse frequencies.", "The values leave out spin–orbit coupling.", "The remaining notes are on the crystal's structure and ground state.", "The gap in r²SCAN is typically 20 to 30% too narrow, by our tests."], "structure": {"cell": {"a": 7.28, "b": 7.468, "c": 10.408}, "sites": [["Y", "4a", 0, 0, 0], ["Y", "4c", 0.25, 0.25, 0.25], ["In", "4d", 0.25, 0.25, 0.75], ["Sb", "4b", 0, 0, 0.5], ["O", "4e", 0, 0.25, 0.1298], ["O", "4e", 0, 0.25, 0.4342], ["O", "4e", 0, 0.25, 0.8564], ["O", "16j", 0.2011, 0.0229, 0.6252]], "relaxed_in": "r²SCAN", "starting_structure": "a guess, made by putting other elements into another crystal's structure, and relaxing or resizing it with learned potentials"}, "values": {"highest_mode_slope_cm-1_per_GPa": 5.1, "highest_mode_gruneisen_parameter": 1.13, "least_gruneisen_parameter_of_modes_from_50_cm-1": 0.7, "modes": [{"frequency_cm-1": 48, "symmetry": "B3u", "allowed_in": "infrared", "gruneisen_parameter": null, "slope_cm-1_per_GPa": null, "kinetic_energy_and_motion": "Y 94%"}, {"frequency_cm-1": 86, "symmetry": "Au", "allowed_in": "neither Raman nor infrared", "gruneisen_parameter": 7.2, "slope_cm-1_per_GPa": 3.5, "kinetic_energy_and_motion": "Y 96%"}, {"frequency_cm-1": 99, "symmetry": "B3u", "allowed_in": "infrared", "gruneisen_parameter": 3.3, "slope_cm-1_per_GPa": 1.9, "kinetic_energy_and_motion": "Y 49%, In 41%"}, {"frequency_cm-1": 101, "symmetry": "B2u", "allowed_in": "infrared", "gruneisen_parameter": 3.6, "slope_cm-1_per_GPa": 2.1, "kinetic_energy_and_motion": "Y 95%"}, {"frequency_cm-1": 106, "symmetry": "B1u", "allowed_in": "infrared", "gruneisen_parameter": 2.3, "slope_cm-1_per_GPa": 1.4, "kinetic_energy_and_motion": "Y 42%, In 23%, Sb 22%"}, {"frequency_cm-1": 116, "symmetry": "B1u", "allowed_in": "infrared", "gruneisen_parameter": 1.7, "slope_cm-1_per_GPa": 1.1, "kinetic_energy_and_motion": "Y 67%, In 22%"}, {"frequency_cm-1": 119, "symmetry": "Au", "allowed_in": "neither Raman nor infrared", "gruneisen_parameter": 0.7, "slope_cm-1_per_GPa": 0.4, "kinetic_energy_and_motion": "Y 54%, In 26%"}, {"frequency_cm-1": 129, "symmetry": "B2u", "allowed_in": "infrared", "gruneisen_parameter": 1.9, "slope_cm-1_per_GPa": 1.4, "kinetic_energy_and_motion": "Y 52%, Sb 35%"}, {"frequency_cm-1": 144, "symmetry": "B3u", "allowed_in": "infrared", "gruneisen_parameter": 1.3, "slope_cm-1_per_GPa": 1.1, "kinetic_energy_and_motion": "In 57%, O 16%"}, {"frequency_cm-1": 159, "symmetry": "Au", "allowed_in": "neither Raman nor infrared", "gruneisen_parameter": 1.1, "slope_cm-1_per_GPa": 0.9, "kinetic_energy_and_motion": "Sb 46%, In 41%"}, {"frequency_cm-1": 160, "symmetry": "B2u", "allowed_in": "infrared", "gruneisen_parameter": 1.7, "slope_cm-1_per_GPa": 1.6, "kinetic_energy_and_motion": "Sb 37%, In 30%, Y 21%"}, {"frequency_cm-1": 162, "symmetry": "B1u", "allowed_in": "infrared", "gruneisen_parameter": 2.0, "slope_cm-1_per_GPa": 1.8, "kinetic_energy_and_motion": "Y 62%, O 19%, In 17%"}, {"frequency_cm-1": 166, "symmetry": "B3u", "allowed_in": "infrared", "gruneisen_parameter": 2.1, "slope_cm-1_per_GPa": 1.9, "kinetic_energy_and_motion": "In 45%, Y 35%, O 20%"}, {"frequency_cm-1": 173, "symmetry": "B2u", "allowed_in": "infrared", "gruneisen_parameter": 1.67, "slope_cm-1_per_GPa": 1.6, "kinetic_energy_and_motion": "Y 70%, Sb 25%"}, {"frequency_cm-1": 178, "symmetry": "B1u", "allowed_in": "infrared", "gruneisen_parameter": 1.29, "slope_cm-1_per_GPa": 1.3, "kinetic_energy_and_motion": "Y 35%, In 31%, O 17%"}, {"frequency_cm-1": 178, "symmetry": "B2g", "allowed_in": "Raman", "gruneisen_parameter": 2.21, "slope_cm-1_per_GPa": 2.2, "kinetic_energy_and_motion": "O 100%"}, {"frequency_cm-1": 181, "symmetry": "B3u", "allowed_in": "infrared", "gruneisen_parameter": 0.82, "slope_cm-1_per_GPa": 0.8, "kinetic_energy_and_motion": "Y 50%, Sb 20%, In 17%"}, {"frequency_cm-1": 185, "symmetry": "Au", "allowed_in": "neither Raman nor infrared", "gruneisen_parameter": 2.44, "slope_cm-1_per_GPa": 2.5, "kinetic_energy_and_motion": "Y 42%, O 35%, In 16%"}, {"frequency_cm-1": 209, "symmetry": "B1g", "allowed_in": "Raman", "gruneisen_parameter": 2.07, "slope_cm-1_per_GPa": 2.5, "kinetic_energy_and_motion": "O 100%"}, {"frequency_cm-1": 209, "symmetry": "B1u", "allowed_in": "infrared", "gruneisen_parameter": 2.02, "slope_cm-1_per_GPa": 2.4, "kinetic_energy_and_motion": "O 36%, In 33%, Y 30%"}, {"frequency_cm-1": 227, "symmetry": "B2u", "allowed_in": "infrared", "gruneisen_parameter": 1.94, "slope_cm-1_per_GPa": 2.5, "kinetic_energy_and_motion": "O 37%, Sb 36%, In 17%"}, {"frequency_cm-1": 234, "symmetry": "B2g", "allowed_in": "Raman", "gruneisen_parameter": 2.05, "slope_cm-1_per_GPa": 2.7, "kinetic_energy_and_motion": "O 100%"}, {"frequency_cm-1": 273, "symmetry": "B1u", "allowed_in": "infrared", "gruneisen_parameter": 1.32, "slope_cm-1_per_GPa": 2.0, "kinetic_energy_and_motion": "Sb 60%, In 16%"}, {"frequency_cm-1": 275, "symmetry": "B3u", "allowed_in": "infrared", "gruneisen_parameter": 1.06, "slope_cm-1_per_GPa": 1.6, "kinetic_energy_and_motion": "O 92%"}, {"frequency_cm-1": 278, "symmetry": "Ag", "allowed_in": "Raman", "gruneisen_parameter": 1.69, "slope_cm-1_per_GPa": 2.6, "kinetic_energy_and_motion": "O 100%"}, {"frequency_cm-1": 293, "symmetry": "B3g", "allowed_in": "Raman", "gruneisen_parameter": 1.52, "slope_cm-1_per_GPa": 2.5, "kinetic_energy_and_motion": "O 100%"}, {"frequency_cm-1": 297, "symmetry": "B2u", "allowed_in": "infrared", "gruneisen_parameter": 1.93, "slope_cm-1_per_GPa": 3.2, "kinetic_energy_and_motion": "O 84%"}, {"frequency_cm-1": 297, "symmetry": "B1u", "allowed_in": "infrared", "gruneisen_parameter": 1.02, "slope_cm-1_per_GPa": 1.7, "kinetic_energy_and_motion": "O 55%, Y 21%"}, {"frequency_cm-1": 307, "symmetry": "B1u", "allowed_in": "infrared", "gruneisen_parameter": 1.17, "slope_cm-1_per_GPa": 2.0, "kinetic_energy_and_motion": "Y 52%, O 45%"}, {"frequency_cm-1": 316, "symmetry": "B2u", "allowed_in": "infrared", "gruneisen_parameter": 1.61, "slope_cm-1_per_GPa": 2.9, "kinetic_energy_and_motion": "O 78%, Sb 16%"}, {"frequency_cm-1": 325, "symmetry": "B3u", "allowed_in": "infrared", "gruneisen_parameter": 1.16, "slope_cm-1_per_GPa": 2.1, "kinetic_energy_and_motion": "O 93%"}, {"frequency_cm-1": 329, "symmetry": "B2u", "allowed_in": "infrared", "gruneisen_parameter": 0.91, "slope_cm-1_per_GPa": 1.7, "kinetic_energy_and_motion": "O 84%"}, {"frequency_cm-1": 329, "symmetry": "Au", "allowed_in": "neither Raman nor infrared", "gruneisen_parameter": 1.37, "slope_cm-1_per_GPa": 2.5, "kinetic_energy_and_motion": "O 94%"}, {"frequency_cm-1": 345, "symmetry": "B1u", "allowed_in": "infrared", "gruneisen_parameter": 2.03, "slope_cm-1_per_GPa": 4.0, "kinetic_energy_and_motion": "O 55%, Y 28%"}, {"frequency_cm-1": 346, "symmetry": "Ag", "allowed_in": "Raman", "gruneisen_parameter": 1.66, "slope_cm-1_per_GPa": 3.3, "kinetic_energy_and_motion": "O 100%"}, {"frequency_cm-1": 352, "symmetry": "B3g", "allowed_in": "Raman", "gruneisen_parameter": 1.51, "slope_cm-1_per_GPa": 3.0, "kinetic_energy_and_motion": "O 100%"}, {"frequency_cm-1": 372, "symmetry": "B1g", "allowed_in": "Raman", "gruneisen_parameter": 1.41, "slope_cm-1_per_GPa": 3.0, "kinetic_energy_and_motion": "O 100%"}, {"frequency_cm-1": 378, "symmetry": "B3g", "allowed_in": "Raman", "gruneisen_parameter": 1.58, "slope_cm-1_per_GPa": 3.4, "kinetic_energy_and_motion": "O 100%"}, {"frequency_cm-1": 381, "symmetry": "B3u", "allowed_in": "infrared", "gruneisen_parameter": 1.57, "slope_cm-1_per_GPa": 3.4, "kinetic_energy_and_motion": "O 61%, Sb 22%"}, {"frequency_cm-1": 404, "symmetry": "B2u", "allowed_in": "infrared", "gruneisen_parameter": 1.53, "slope_cm-1_per_GPa": 3.5, "kinetic_energy_and_motion": "O 84%"}, {"frequency_cm-1": 408, "symmetry": "Ag", "allowed_in": "Raman", "gruneisen_parameter": 1.33, "slope_cm-1_per_GPa": 3.0, "kinetic_energy_and_motion": "O 100%"}, {"frequency_cm-1": 408, "symmetry": "Au", "allowed_in": "neither Raman nor infrared", "gruneisen_parameter": 1.17, "slope_cm-1_per_GPa": 2.7, "kinetic_energy_and_motion": "O 56%, Sb 26%"}, {"frequency_cm-1": 417, "symmetry": "B1u", "allowed_in": "infrared", "gruneisen_parameter": 1.38, "slope_cm-1_per_GPa": 3.2, "kinetic_energy_and_motion": "O 91%"}, {"frequency_cm-1": 426, "symmetry": "B2g", "allowed_in": "Raman", "gruneisen_parameter": 1.27, "slope_cm-1_per_GPa": 3.1, "kinetic_energy_and_motion": "O 100%"}, {"frequency_cm-1": 432, "symmetry": "B1u", "allowed_in": "infrared", "gruneisen_parameter": 1.02, "slope_cm-1_per_GPa": 2.5, "kinetic_energy_and_motion": "O 60%, Sb 30%"}, {"frequency_cm-1": 459, "symmetry": "B3u", "allowed_in": "infrared", "gruneisen_parameter": 1.4, "slope_cm-1_per_GPa": 3.6, "kinetic_energy_and_motion": "O 85%"}, {"frequency_cm-1": 480, "symmetry": "B1u", "allowed_in": "infrared", "gruneisen_parameter": 1.0, "slope_cm-1_per_GPa": 2.7, "kinetic_energy_and_motion": "O 81%"}, {"frequency_cm-1": 493, "symmetry": "B2g", "allowed_in": "Raman", "gruneisen_parameter": 1.84, "slope_cm-1_per_GPa": 5.1, "kinetic_energy_and_motion": "O 100%"}, {"frequency_cm-1": 494, "symmetry": "Ag", "allowed_in": "Raman", "gruneisen_parameter": 1.1, "slope_cm-1_per_GPa": 3.1, "kinetic_energy_and_motion": "O 100%"}, {"frequency_cm-1": 494, "symmetry": "B3g", "allowed_in": "Raman", "gruneisen_parameter": 1.18, "slope_cm-1_per_GPa": 3.3, "kinetic_energy_and_motion": "O 100%"}, {"frequency_cm-1": 530, "symmetry": "Ag", "allowed_in": "Raman", "gruneisen_parameter": 1.23, "slope_cm-1_per_GPa": 3.7, "kinetic_energy_and_motion": "O 100%"}, {"frequency_cm-1": 550, "symmetry": "B3u", "allowed_in": "infrared", "gruneisen_parameter": 1.68, "slope_cm-1_per_GPa": 5.2, "kinetic_energy_and_motion": "O 95%"}, {"frequency_cm-1": 567, "symmetry": "B2g", "allowed_in": "Raman", "gruneisen_parameter": 1.22, "slope_cm-1_per_GPa": 3.9, "kinetic_energy_and_motion": "O 100%"}, {"frequency_cm-1": 569, "symmetry": "B1g", "allowed_in": "Raman", "gruneisen_parameter": 1.59, "slope_cm-1_per_GPa": 5.1, "kinetic_energy_and_motion": "O 100%; stretches Sb–O"}, {"frequency_cm-1": 606, "symmetry": "B3g", "allowed_in": "Raman", "gruneisen_parameter": 1.49, "slope_cm-1_per_GPa": 5.1, "kinetic_energy_and_motion": "O 100%; stretches Sb–O"}, {"frequency_cm-1": 631, "symmetry": "B1u", "allowed_in": "infrared", "gruneisen_parameter": 1.45, "slope_cm-1_per_GPa": 5.2, "kinetic_energy_and_motion": "O 93%; stretches Sb–O"}, {"frequency_cm-1": 657, "symmetry": "B2u", "allowed_in": "infrared", "gruneisen_parameter": 1.41, "slope_cm-1_per_GPa": 5.2, "kinetic_energy_and_motion": "O 92%; stretches Sb–O"}, {"frequency_cm-1": 672, "symmetry": "B3u", "allowed_in": "infrared", "gruneisen_parameter": 1.46, "slope_cm-1_per_GPa": 5.5, "kinetic_energy_and_motion": "O 93%; stretches Sb–O"}, {"frequency_cm-1": 702, "symmetry": "B2g", "allowed_in": "Raman", "gruneisen_parameter": 1.31, "slope_cm-1_per_GPa": 5.2, "kinetic_energy_and_motion": "O 100%; stretches Sb–O"}, {"frequency_cm-1": 708, "symmetry": "Au", "allowed_in": "neither Raman nor infrared", "gruneisen_parameter": 1.42, "slope_cm-1_per_GPa": 5.7, "kinetic_energy_and_motion": "O 93%; stretches Sb–O"}, {"frequency_cm-1": 742, "symmetry": "Ag", "allowed_in": "Raman", "gruneisen_parameter": 1.24, "slope_cm-1_per_GPa": 5.2, "kinetic_energy_and_motion": "O 100%; stretches Sb–O"}, {"frequency_cm-1": 771, "symmetry": "B2u", "allowed_in": "infrared", "gruneisen_parameter": 1.28, "slope_cm-1_per_GPa": 5.6, "kinetic_energy_and_motion": "O 96%; stretches Sb–O"}, {"frequency_cm-1": 806, "symmetry": "B3g", "allowed_in": "Raman", "gruneisen_parameter": 1.13, "slope_cm-1_per_GPa": 5.1, "kinetic_energy_and_motion": "O 100%; stretches Sb–O"}], "bulk_modulus_GPa": 177, "percent_change_of_axes_for_1_percent_of_volume": {"a": 0.39, "b": 0.27, "c": 0.34}}, "ground_state": {"method": "r²SCAN", "program": "dft", "energy_above_hull_meV_per_atom": 0, "magnetic_order": "none"}, "notes_on_the_results": {"notes": ["A separate calculation of its harmonic spectrum, by frozen waves, found no imaginary mode at its own wavevectors."]}, "run_times": {"this_property": ["r²SCAN relaxation in a fixed cell, 6 runs (22 atoms, 5×5×5 k-mesh): from 8 s (1 step) to 26 s (4 steps) on 16 vCPUs (AMD EPYC), summing to 90 s.", "r²SCAN DFPT Γ-point phonons with their ground state, 3 runs (22 atoms, 45 k-points): 31 to 63 s each on 16 vCPUs, summing to 2.5 min.", "Together these used 64 vCPU-minutes."]}}